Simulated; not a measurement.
{"formula": "In2VTe4", "space_group": "P-3m1", "property": "relaxed structure and formation energy", "method": {"name": "r²SCAN+rVV10", "program": "dft", "known_error": "On layered crystals in our tests, it missed measured formation enthalpies by 0.08 eV per atom and volumes by 1.9% on average. Its competing phases and elements may have used any of our builds. Put on one zero, their energies agreed within 0.13 meV per atom in nine of ten, but about one magnetic run in fifty ended in another state."}, "notes": ["A learned potential took the relaxation's first steps, and DFT finished it. No distortion of lower symmetry was looked for, except any that an order of spins or orbitals brings, so the crystal may be unstable against one.", "The values with spin–orbit coupling rest on a further run, with no atom moved and the spins started along c. All the others leave it out.", "The hull is built from a list of measured and predicted phases of these elements, in the same method. Most of those were relaxed by a learned potential and then loosely by DFT, which in a few left the potential's cell as it was.", "In our tests the cohesive energies of 22 transition metals missed by 0.4 eV per atom on average, and a compound carries its elements' errors in proportion.", "A label such as Te1 counts that element's sites, in the structure's order.", "The formation energy is relative to fcc In, bcc V and trigonal Te.", "Its gap is called direct or indirect in the zone of the magnetic cell, which is twice as large as the crystal's primitive cell and folds its bands.", "Without a U, the gap in r²SCAN+rVV10 of a compound with moments on an open d shell can be several times too narrow.", "r²SCAN+rVV10 can choose the wrong magnetic order, or give one to a crystal that really has none."], "caution": "Some of these results are doubtful; see the notes after them.", "structure": {"cell": {"a": 4.322, "c": 14.255}, "sites": [["In", "2d", "1/3", "2/3", 0.2863], ["V", "1a", 0, 0, 0], ["Te", "2d", "1/3", "2/3", 0.0948], ["Te", "2d", "1/3", "2/3", 0.6187]], "relaxed_in": "r²SCAN+rVV10", "before_relaxation": {"source": "a calculated one, made by putting other elements into a structure from the Materials Project or the Crystallography Open Database and relaxing it with the learned potential PET-OMat", "space_group": "P-3m1", "cell": {"a": 4.378, "c": 14.931}, "sites": [["In", "2d", "1/3", "2/3", 0.2745], ["V", "1a", 0, 0, 0], ["Te", "2d", "1/3", "2/3", 0.0883], ["Te", "2d", "1/3", "2/3", 0.635]]}}, "values": {"formation_energy_eV_per_atom": -0.49, "energy_above_hull_meV_per_atom": 0, "cohesive_energy_eV_per_atom": 3.38, "band_gap_eV": 0.54, "gap_is_direct": false, "least_direct_gap_eV": 0.81, "density_g_per_cm3": 5.69, "volume_Å3_per_atom": 32.95, "magnetic_order": "antiferromagnetic", "kind_of_order_is_decided_in_this_method": false, "net_moment_μB_per_formula_unit": 0.0, "formation_energy_with_spin_orbit_eV_per_atom": -0.484, "band_gap_with_spin_orbit_eV": 0.52, "dimensions_of_bonding": 2, "is_polar": false, "nearest_neighbours_Å": {"In–Te": 2.73, "V–Te": 2.84}, "neighbours": {"In": "4 Te (1 at 2.73 and 3 at 2.84 Å) [InTe₄ tetrahedron, angles 99 to 118°]", "V": "6 Te at 2.84 Å [VTe₆ octahedron, angles 81 to 99°]", "Te1": "1 In at 2.73 Å and 3 V at 2.84 Å", "Te2": "3 In at 2.84 Å"}, "lowest_mixture_of_other_formulas": [{"formula": "InTe", "space_group": "R3m", "share_of_atoms": 0.571, "formation_energy_eV_per_atom": -0.439, "structure_is_by_analogy": true}, {"formula": "VTe2", "space_group": "Pa-3", "share_of_atoms": 0.429, "formation_energy_eV_per_atom": -0.547, "structure_is_by_analogy": true}], "energy_above_that_mixture_meV_per_atom": -5}, "notes_on_the_results": {"notes": ["Through its 4 Te, In shares corners with 6 In (In–Te–In 99°) and 3 V. Through its 6 Te, V shares edges with 6 V, and corners with 6 In.", "The strongest bonds, judged by their lengths, form layers, and the shortest contact between those is Te–Te at 4.20 Å.", "Another structure of this formula, one built by analogy with a form of MnIn₂Te₄, in space group Fmm2, lies 133 meV per atom above the crystal.", "The relaxed crystal is itself among the listed phases, one from our own calculations.", "The magnetic order is undecided, since the lowest states are too close to rank with confidence.", "The gap depends on the order: in r²SCAN+rVV10 and on the same k-points, another state, with a net moment of 3.0 μB per formula unit, has a gap that is 0.20 eV narrower."]}, "run_times": {"relaxation_and_ground_state": ["r²SCAN+rVV10 single point, 6 runs: from 8 s (7 atoms, 98 k-points, light settings) to 19 s (7 atoms, 54 k-points, spin-polarised) on 4 vCPUs (AMD EPYC), summing to 73 s.", "r²SCAN+rVV10 single point, 5 runs (spin-polarised): from 8 s (14 atoms, 48 k-points, light settings) to 17 s (28 atoms, 24 k-points, light settings) on 16 vCPUs, summing to 60 s.", "r²SCAN+rVV10 single point (28 atoms, 24 k-points, spin-polarised, light settings): 3 s on one H100 GPU.", "r²SCAN+rVV10 relaxation (7 atoms, 98 k-points, spin-polarised, 9 steps): 41 s on 4 vCPUs (Intel Xeon 6975P-C).", "r²SCAN+rVV10 relaxation, 2 runs (7 atoms, spin-polarised, 4 steps): 8 s (225 k-points) and 16 s (288 k-points) on 16 vCPUs.", "r²SCAN+rVV10 relaxation (14 atoms, 144 k-points, spin-polarised, 2 steps): 3 s on one H100 GPU.", "r²SCAN+rVV10 single point with band energies, 3 runs (14 atoms, spin-polarised): from 7 s (36 k-points, bands at 10 k-points) to 28 s (144 k-points, bands at 33 k-points) on 16 vCPUs, summing to 58 s.", "r²SCAN+rVV10+SOC single point with band energies (14 atoms, 36 k-points, bands at 10 k-points): 10 s on one H100 GPU.", "Together these used 45 vCPU-minutes and 16 s of an H100."]}}